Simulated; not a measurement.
{"formula": "Ba2SrMgO", "space_group": "P4/mmm", "property": "orbital make-up of the electronic states", "method": {"name": "r²SCAN+rVV10, with Löwdin's projections of the states", "program": "our DFT code", "known_error": "In our tests on 61 crystals, our DFT code and VASP agreed within 0.05 eV on a centre and 1 point on a share nine times in ten, but another choice of orbitals often changes a share by 10 to 60% of itself, and typically moves a centre by 0.1 eV, or by 0.3 for an early metal's d and 0.7 for a metal's p."}, "notes": ["Our DFT code projects the states on free atoms' orbitals, made orthogonal by Löwdin's method, and our own script averages over energy, so counts and shares are approximate.", "A shell's centre is the mean energy of the middle 80% of its filled states, over all its element's atoms, and its marks are the means around their 10% and 90% points. Its count includes its share of the bonds, so a formally empty shell has one too.", "What a shell has below the lowest energy that is counted, as in the 2s bands of N, O and F, is left out, so its count can be short.", "Energies are from the Fermi level, and states are counted down to −12 eV, or −17 for Ba 5p. A shell may have gaps between its marks, so its centre is a mean and needn't be a level. Weight in a distant band can pull a mark far out, and the centre too.", "Densities of states are of both spins, and are converged to about 5%, except beside narrow peaks and in dips. Those at the Fermi level are averaged over about 0.1 eV, so beside a steep edge they take in its tail.", "The rest of the states lies in shells that aren't named, such as most elements' outer s, or in no orbital, as between the atoms. Most metals' empty p shells aren't projected on, so their neighbours' counts and shares take in part of that weight.", "The empty d shells of Ba and Sr are projected on for the shares, and not for the counts.", "The d shells of Ba and Sr are wide enough to take in part of the neighbours' states, so their weight at the Fermi level can be too high.", "These states are calculated without spin–orbit coupling, which would split Ba 5p."], "caution": "The crystal's structure or ground state is in some doubt; see the notes after the results.", "structure": {"cell": {"a": 5.659, "c": 5.117}, "sites": [["Ba", "2e", 0, 0.5, 0.5], ["Sr", "1a", 0, 0, 0], ["Mg", "1c", 0.5, 0.5, 0], ["O", "1b", 0, 0, 0.5]], "relaxed_in": "r²SCAN+rVV10", "starting_structure": "a calculated one from the Alexandria database"}, "values": {"filled_shells": {"Ba 5p": {"electrons_per_atom": 5.9, "centre_eV": -14.07, "lower_mark_eV": -14.4, "upper_mark_eV": -13.8}, "O 2p": {"electrons_per_atom": 5.4, "centre_eV": -3.67, "lower_mark_eV": -4.2, "upper_mark_eV": -3.2}}, "states_at_the_fermi_level_per_eV_per_atom": 0.45, "mean_states_per_eV_per_atom_in_ranges_from_the_fermi_level": {"−1.5 to 0 eV": 0.53, "−0.3 to 0 eV": 0.78, "0 to 0.3 eV": 0.56, "0 to 1.5 eV": 0.63}, "shares_at_the_fermi_level_percent": {"Ba 5d": 61, "Sr 4d": 15, "O 2p": 1, "the rest": 24}, "states_at_the_fermi_level_per_eV_per_atom_of_its_element": {"Ba 5d": 0.68, "Sr 4d": 0.33, "O 2p": 0.016}}, "ground_state": {"method": "r²SCAN+rVV10", "program": "our DFT code", "energy_above_hull_meV_per_atom": 86, "magnetic_order": "antiferromagnetic"}, "notes_on_the_results": {"notes": ["Within 1.5 eV of the Fermi level the density of states, per eV and atom and averaged over about 0.1 eV, is highest (0.96) at −0.20 eV. It stays above half of that from −0.83 to −0.03 eV. Within 1.5 eV of the Fermi level it is lowest (0.095) at the lower end of that range.", "The remaining notes are on the crystal's structure and ground state.", "Only some starts reach its moments, and DFT often gives such a metal moments that the real one lacks, so this one's may not be real."]}, "run_times": {"this_property": ["Our DFT code, r²SCAN+rVV10 single point with density of states, 2 runs (10 atoms, 196 k-points, 1,008-point k-mesh for the density of states, spin-polarised): 38 to 46 s each on 16 vCPUs (AMD EPYC).", "Of these, the runs added for the analysis of the shells (methods run: r²SCAN+rVV10) used 12 vCPU-minutes.", "Of these, the runs added for the analysis of the Fermi level (methods run: r²SCAN+rVV10) used 10 vCPU-minutes.", "A calculation may also rest on runs that weren't added for it."]}}